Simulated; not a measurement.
{"formula": "Cs2Ag2TiS4", "space_group": "P4_2/mcm", "property": "the gap and the moments in a hybrid functional", "method": {"name": "a hybrid functional, starting from the crystal as relaxed in r²SCAN+rVV10", "program": "dft", "settings": {"hybrid": "PBE0"}, "run_in": "PBE0", "as_run": ["The DFT code calculated the crystal as relaxed in r²SCAN+rVV10, with no atom moved, in PBE0, which has 25% exact exchange at every range, with the rest of exchange and correlation from PBE."], "in_general": "Bands and any moments are made self-consistent in the hybrid from the ground state's magnetic order, with atoms held and without spin–orbit coupling. The less a crystal screens, the more exact exchange it needs. In our tests against 125 nonmagnetic solids' measured gaps, HSE06 was mostly nearer where PBE0 gave under 5 eV, which averaged 0.5 too wide. PBE0 was nearer above. Beyond 6.5 eV both fell short. The DFT code gives the levels and the moments, and our own scripts find the band edges among them."}, "notes": ["The DFT code calculated the crystal as relaxed in r²SCAN+rVV10, with no atom moved, in PBE0, which has 25% exact exchange at every range, with the rest of exchange and correlation from PBE."], "values": {"band_gap_by_PBE0_in_eV": 3.07}, "structure": {"cell": {"a": 6.005, "c": 13.597}, "sites": [["Cs", "4i", 0.2714, 0.2714, 0], ["Ag", "4e", 0, 0.5, 0.25], ["Ti", "2b", 0, 0, 0.25], ["S", "8o", 0.2158, 0.2158, 0.3513]], "relaxed_in": "r²SCAN+rVV10", "starting_structure": "a measured one from the Crystallography Open Database"}, "notes_on_the_results": {"notes": ["Band gap (PBE0): 3.07 eV, indirect, from M to Γ. The least direct gap is 3.59 eV, at M. r²SCAN+rVV10's own gap is 1.75 eV, and its least direct gap is 2.08 eV."]}, "run_times": {"this_calculation": ["PBE0 single point with band energies (18 atoms, 18 k-points, bands at 4 k-points): 45 s on 16 vCPUs (Intel Xeon)."]}}